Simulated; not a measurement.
{"formula": "K2ZrO3", "space_group": "Pnma", "property": "phonon spectrum", "method": {"name": "harmonic phonons by finite displacements in r²SCAN", "program": "The DFT code for the forces and phonopy 4.13 for the interpolation, with our own scripts for the force constants and sums", "known_error": "In our tests of r²SCAN on insulators without moments, the highest optical frequency at Γ, without any longitudinal shift, was typically 1.3% from the measured one (91 crystals) and the entropy at 298 K 1.2% (62), with nine in ten within about 6 and 4%, but one soft polar mode was 30% too low."}, "notes": ["The force constants are from frozen waves at 8 distinct wavevectors, on a superlattice that is at least 11 Å across.", "The LO–TO splitting is from Born charges and ε∞ found by perturbation theory with r²SCAN.", "The optical frequencies at Γ are without the shift of the longitudinal modes.", "The sums over the modes are given whether or not the crystal survives to each temperature, and leave out anharmonicity and thermal expansion.", "An instability between the calculated wavevectors could be missed, as could a weak one to a uniform strain.", "The Debye temperature is that of a Debye spectrum with the same mean frequency, and can lie far from the usual one, which rests on the sound waves.", "The dispersion's lines are in the reciprocal axes of the conventional cell, and run from Γ up to the wave that doubles the primitive cell. A point with * is interpolated, which is least sure for the lowest branches, and can make a real mode imaginary. At ζ = 0 the longitudinal modes have their shift for that direction.", "Wavevectors q are in the reciprocal axes of the conventional cell.", "The remaining notes are on the crystal's structure and ground state.", "The gap in r²SCAN is typically 20 to 30% too narrow, by our tests."], "structure": {"cell": {"a": 5.882, "b": 10.449, "c": 6.955}, "sites": [["K", "8d", 0.2337, 0.0857, 0.1135], ["Zr", "4c", 0.2774, 0.25, 0.6585], ["O", "4c", 0.3419, 0.25, 0.3899], ["O", "8d", 0.0149, 0.1214, 0.7293]], "relaxed_in": "r²SCAN", "starting_structure": "a measured one from the Crystallography Open Database"}, "values": {"has_imaginary_modes": false, "highest_frequency_cm-1": 759, "optical_frequencies_at_gamma_cm-1": [60, 64, 66, 71, 82, 91, 95, 97, 99, 106, 107, 110, 112, 116, 118, 122, 125, 130, 130, 135, 140, 142, 143, 144, 147, 150, 152, 157, 161, 165, 171, 172, 182, 185, 189, 203, 211, 225, 227, 254, 254, 279, 285, 289, 293, 336, 342, 346, 354, 363, 363, 408, 418, 427, 428, 469, 474, 489, 513, 519, 563, 565, 590, 605, 609, 699, 701, 730, 738], "highest_longitudinal_frequency_at_gamma_cm-1": 759, "frequencies_at_zone_boundary_cm-1": {"q = (0, 1/2, 0)": [34, 34, 38, 38, 76, 76, 79, 79, 88, 88, 96, 96, 107, 107, 114, 114, 116, 116, 128, 128, 129, 129, 133, 133, 141, 141, 145, 145, 150, 150, 155, 155, 160, 160, 187, 187, 205, 205, 208, 208, 226, 226, 261, 261, 283, 283, 288, 288, 339, 339, 351, 351, 363, 363, 413, 413, 428, 428, 472, 472, 516, 516, 564, 564, 590, 590, 607, 607, 700, 700, 734, 734], "q = (0, 0, 1/2)": [50, 50, 58, 58, 77, 77, 81, 81, 86, 86, 96, 96, 112, 112, 115, 115, 118, 118, 123, 123, 133, 133, 140, 140, 142, 142, 146, 146, 157, 157, 166, 166, 168, 168, 179, 179, 180, 180, 188, 188, 213, 213, 235, 235, 306, 306, 306, 306, 337, 337, 340, 340, 363, 363, 413, 413, 428, 428, 471, 471, 516, 516, 524, 524, 565, 565, 641, 641, 725, 725, 750, 750], "q = (0, 1/2, 1/2)": [55, 55, 58, 58, 80, 80, 84, 84, 89, 89, 99, 99, 111, 111, 115, 115, 121, 121, 126, 126, 130, 130, 137, 137, 145, 145, 146, 146, 148, 148, 157, 157, 170, 170, 178, 178, 185, 185, 189, 189, 210, 210, 236, 236, 303, 303, 322, 322, 335, 335, 339, 339, 363, 363, 414, 414, 428, 428, 472, 472, 514, 514, 519, 519, 568, 568, 642, 642, 732, 732, 738, 738], "q = (1/2, 0, 0)": [58, 58, 70, 70, 80, 80, 86, 86, 90, 90, 105, 105, 109, 109, 115, 115, 118, 118, 132, 132, 139, 139, 143, 143, 144, 144, 158, 158, 163, 163, 168, 168, 184, 184, 189, 189, 201, 201, 207, 207, 233, 233, 238, 238, 260, 260, 273, 273, 339, 339, 351, 351, 424, 424, 430, 430, 467, 467, 497, 497, 517, 517, 549, 549, 574, 574, 601, 601, 715, 715, 721, 721], "q = (1/2, 0, 1/2)": [60, 60, 69, 69, 69, 69, 72, 72, 97, 97, 101, 101, 102, 102, 115, 115, 118, 118, 120, 120, 142, 142, 148, 148, 149, 149, 153, 153, 168, 168, 169, 169, 177, 177, 184, 184, 211, 211, 211, 211, 233, 233, 236, 236, 269, 269, 282, 282, 332, 332, 332, 332, 426, 426, 429, 429, 477, 477, 484, 484, 528, 528, 531, 531, 578, 578, 581, 581, 726, 726, 729, 729], "q = (1/2, 1/2, 1/2)": [62, 62, 62, 62, 79, 79, 79, 79, 101, 101, 101, 101, 107, 107, 107, 107, 123, 123, 123, 123, 139, 139, 139, 139, 155, 155, 155, 155, 156, 156, 156, 156, 187, 187, 187, 187, 211, 211, 211, 211, 234, 234, 234, 234, 278, 278, 278, 278, 331, 331, 331, 331, 428, 428, 428, 428, 479, 479, 479, 479, 532, 532, 532, 532, 579, 579, 579, 579, 727, 727, 727, 727], "q = (1/2, 1/2, 0)": [71, 71, 71, 71, 83, 83, 83, 83, 98, 98, 98, 98, 110, 110, 110, 110, 127, 127, 127, 127, 138, 138, 138, 138, 146, 146, 146, 146, 166, 166, 166, 166, 191, 191, 191, 191, 204, 204, 204, 204, 235, 235, 235, 235, 267, 267, 267, 267, 344, 344, 344, 344, 428, 428, 428, 428, 477, 477, 477, 477, 541, 541, 541, 541, 584, 584, 584, 584, 717, 717, 717, 717]}, "dispersion_cm-1": {"(ζ, 0, 0)": {"ζ = 0": [0, 0, 0, 60, 64, 66, 71, 82, 91, 95, 97, 106, 106, 107, 112, 116, 117, 118, 122, 125, 130, 130, 135, 141, 142, 143, 144, 147, 152, 153, 157, 161, 165, 171, 172, 182, 185, 189, 203, 211, 225, 227, 253, 254, 279, 289, 289, 293, 336, 342, 346, 354, 363, 408, 418, 427, 428, 469, 474, 489, 513, 519, 563, 565, 589, 598, 605, 609, 699, 701, 730, 741], "ζ = 1/4*": [31, 41, 69, 70, 73, 74, 76, 86, 87, 99, 102, 104, 108, 112, 120, 120, 124, 125, 126, 133, 133, 136, 137, 140, 143, 150, 151, 154, 154, 157, 162, 163, 165, 169, 173, 179, 185, 191, 198, 205, 218, 222, 254, 258, 271, 288, 299, 302, 310, 318, 353, 362, 415, 424, 428, 430, 440, 464, 472, 481, 518, 530, 543, 561, 579, 598, 598, 606, 703, 708, 725, 734], "ζ = 1/2": [58, 58, 70, 70, 80, 80, 86, 86, 90, 90, 105, 105, 109, 109, 115, 115, 118, 118, 132, 132, 139, 139, 143, 143, 144, 144, 158, 158, 163, 163, 168, 168, 184, 184, 189, 189, 201, 201, 207, 207, 233, 233, 238, 238, 260, 260, 273, 273, 339, 339, 351, 351, 424, 424, 430, 430, 467, 467, 497, 497, 517, 517, 549, 549, 574, 574, 601, 601, 715, 715, 721, 721]}, "(0, ζ, 0)": {"ζ = 0": [0, 0, 0, 60, 64, 66, 71, 82, 91, 95, 97, 99, 106, 107, 110, 112, 116, 118, 122, 125, 130, 130, 135, 141, 143, 143, 144, 147, 150, 152, 157, 161, 165, 172, 182, 185, 189, 203, 208, 211, 225, 227, 254, 268, 279, 285, 289, 293, 336, 342, 346, 354, 363, 363, 408, 418, 428, 428, 469, 474, 513, 519, 563, 565, 590, 590, 605, 609, 699, 701, 730, 738], "ζ = 1/4*": [17, 19, 39, 51, 55, 71, 79, 80, 91, 97, 97, 100, 107, 108, 109, 113, 116, 117, 122, 123, 128, 132, 134, 139, 140, 144, 145, 145, 152, 152, 155, 156, 163, 164, 184, 186, 196, 204, 209, 210, 225, 226, 257, 266, 280, 286, 289, 289, 337, 341, 347, 353, 363, 363, 410, 416, 428, 428, 470, 473, 514, 518, 563, 565, 590, 590, 605, 608, 699, 701, 731, 737], "ζ = 1/2": [34, 34, 38, 38, 76, 76, 79, 79, 88, 88, 96, 96, 107, 107, 114, 114, 116, 116, 128, 128, 129, 129, 133, 133, 141, 141, 145, 145, 150, 150, 155, 155, 160, 160, 187, 187, 205, 205, 208, 208, 226, 226, 261, 261, 283, 283, 288, 288, 339, 339, 351, 351, 363, 363, 413, 413, 428, 428, 472, 472, 516, 516, 564, 564, 590, 590, 607, 607, 700, 700, 734, 734]}, "(0, 0, ζ)": {"ζ = 0": [0, 0, 0, 60, 64, 66, 71, 82, 91, 95, 97, 99, 106, 107, 110, 112, 116, 118, 123, 125, 130, 135, 141, 142, 143, 144, 146, 147, 150, 152, 157, 165, 171, 172, 182, 185, 188, 189, 203, 211, 225, 229, 253, 254, 279, 285, 289, 293, 340, 342, 347, 354, 363, 363, 408, 418, 427, 428, 469, 474, 489, 513, 519, 563, 565, 590, 605, 650, 701, 730, 738, 759], "ζ = 1/4*": [27, 34, 50, 65, 65, 72, 72, 80, 87, 90, 94, 98, 105, 113, 114, 117, 121, 122, 123, 129, 132, 133, 133, 134, 146, 146, 146, 153, 154, 154, 157, 158, 165, 171, 180, 182, 185, 187, 201, 208, 213, 216, 241, 244, 293, 295, 299, 303, 338, 340, 343, 349, 363, 363, 410, 416, 427, 428, 470, 473, 499, 514, 518, 550, 565, 573, 625, 648, 711, 729, 741, 757], "ζ = 1/2": [50, 50, 58, 58, 77, 77, 81, 81, 86, 86, 96, 96, 112, 112, 115, 115, 118, 118, 123, 123, 133, 133, 140, 140, 142, 142, 146, 146, 157, 157, 166, 166, 168, 168, 179, 179, 180, 180, 188, 188, 213, 213, 235, 235, 306, 306, 306, 306, 337, 337, 340, 340, 363, 363, 413, 413, 428, 428, 471, 471, 516, 516, 524, 524, 565, 565, 641, 641, 725, 725, 750, 750]}}, "density_of_states": {"bin_width_cm-1": 40, "percent_of_modes": [1, 8, 14, 19, 11, 5, 4, 5, 4, 1, 6, 4, 3, 3, 4, 2, 0, 1, 4]}, "mean_frequency_cm-1": 271, "mean_frequency_by_element_cm-1": {"K": 129, "Zr": 241, "O": 375}, "debye_temperature_of_the_mean_frequency_K": 519, "widest_gap_cm-1": 49, "branch_groups": [{"branches": 68, "range_cm-1": [0, 650], "kinetic_energy_percent": {"O": 48, "K": 35, "Zr": 17}}, {"branches": 4, "range_cm-1": [699, 759], "kinetic_energy_percent": {"O": 89, "Zr": 11}}], "zero_point_energy_meV_per_atom": 50.3, "vibrational_free_energy_meV_per_atom": {"50 K": 50, "100 K": 47, "200 K": 32, "298 K": 9, "600 K": -102, "1000 K": -307}, "vibrational_entropy_J_per_K_mol_atoms": {"50 K": 2.6, "100 K": 8.6, "200 K": 19.1, "298 K": 26.9, "600 K": 42.7, "1000 K": 55.0}, "isochoric_heat_capacity_J_per_K_mol_atoms": {"50 K": 5.5, "100 K": 11.9, "200 K": 18.1, "298 K": 21.0, "600 K": 23.7, "1000 K": 24.5}, "isochoric_specific_heat_at_298_K_J_per_g_K": 0.578, "mean_on_site_force_constant_N_per_m": {"K": 43, "Zr": 471, "O": 168}, "rms_displacement_along_one_axis_at_298_K_Å": {"K": 0.131, "Zr": 0.084, "O": 0.12}, "rms_displacement_along_one_axis_at_0_K_Å": {"K": 0.062, "Zr": 0.036, "O": 0.066}, "rms_displacement_by_axis_at_298_K_Å": {"K": {"a": 0.14, "b": 0.119, "c": 0.132}, "Zr": {"a": 0.07, "b": 0.088, "c": 0.093}, "O": {"a": 0.11, "b": 0.116, "c": 0.133}}}, "ground_state": {"method": "r²SCAN", "program": "dft", "energy_above_hull_meV_per_atom": 0, "magnetic_order": "none"}, "notes_on_the_results": {"notes": ["The zone's boundary is listed only where a wave doubles the cell. The softest mode there has 43% of its kinetic energy on Zr, 35% on K and 22% on O, and moves the atoms mostly along a."]}, "run_times": {"this_property": ["r²SCAN single point (24 atoms, 32 k-points): 23 s on 4 vCPUs (AMD EPYC).", "r²SCAN single point, 87 runs: from 8 s (24 atoms, 32 k-points) to 27 s (48 atoms, 16 k-points) on 16 vCPUs (AMD EPYC), summing to 24 min.", "r²SCAN DFPT permittivity and Born charges with their ground state (24 atoms, 24 k-points, further k-points of its own for the field's response): 19 s on 16 vCPUs (AMD EPYC).", "phonopy, phonon spectrum and thermal properties from given force constants (24 atoms): 5 s on 4 vCPUs (AMD EPYC).", "phonopy, phonon density of states from given force constants (24 atoms): 3 s on 4 vCPUs (AMD EPYC).", "phonopy, phonon dispersion from given force constants (24 atoms): 2 s on 4 vCPUs (AMD EPYC).", "Together these used 6.5 vCPU-hours."]}}